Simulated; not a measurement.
{"formula": "Pb2TmSbO6", "space_group": "R-3", "property": "electronic permittivity and Born charges", "method": {"name": "HSE06 perturbation theory, with the ions held, on the structure from r²SCAN", "program": "our DFT code", "known_error": "In our tests of HSE06 on 19 crystals without moments, the electronic permittivity was typically 2% from the measured one, and at worst 35% too low, but no tested crystal had 4f in the core."}, "notes": ["The indices and the reflectance, at normal incidence, hold well below the gap and above the vibrations, and the polarisability is by Clausius and Mossotti's relation. A single permittivity is a mean over directions, and the single index and the reflectance follow from the mean electronic permittivity. The principal indices are listed lowest first, and the birefringence is their spread.", "Tensors have x along a and y in the plane of a and b, and a Born tensor is that of the atom at its site's listed position, with a row for each direction of the field.", "The structure's stability wasn't tested in HSE06.", "The values leave out spin–orbit coupling.", "The remaining notes are on the crystal's structure and ground state.", "Tm is calculated as trivalent, with its 4f electrons held in the core, so their moment and levels are left out. Its PAW file is pslibrary's, regenerated with an added f projector that was set by agreement with VASP.", "Tm's empty 4f level may really lie below the conduction band, and narrow the gap.", "The gap in r²SCAN is usually too narrow, unless a real 4f level lies inside it.", "With spin–orbit coupling a gap in r²SCAN is usually too narrow, so it needn't be nearer the real one than the gap without.", "The ground state's values with spin–orbit coupling are our DFT code's without it, plus the changes that VASP finds in r²SCAN, since our DFT code can't add it with our PAW files that hold 4f electrons in the core."], "caution": "The crystal's structure or ground state is in some doubt; see the notes after the results.", "values": {"electronic_permittivity": 5.0, "refractive_index": 2.24, "principal_refractive_indices": [2.234, 2.234, 2.239], "birefringence": 0.005, "reflectance_below_the_gap": 0.146, "electronic_polarisability_Å3_per_formula_unit": 19.2, "electronic_permittivity_tensor": [[4.99, 0, 0], [0, 4.99, 0], [0, 0, 5.01]], "born_charges_e": [{"site": "Pb", "mean": 3.53, "tensor": [[3.63, 0.05, 0], [-0.05, 3.63, 0], [0, 0, 3.34]]}, {"site": "Tm", "mean": 4.21, "tensor": [[4.5, -0.06, 0], [0.06, 4.5, 0], [0, 0, 3.63]]}, {"site": "Sb", "mean": 4.93, "tensor": [[4.6, -0.31, 0], [0.31, 4.6, 0], [0, 0, 5.57]]}, {"site": "O", "mean": -2.7, "tensor": [[-2.72, -0.18, 0.26], [-0.27, -2.74, 0.16], [0.24, 0.21, -2.65]]}]}, "structure": {"cell": {"a": 5.887, "c": 14.068}, "sites": [["Pb", "6c", 0, 0, 0.2615], ["Tm", "3a", 0, 0, 0], ["Sb", "3b", 0, 0, 0.5], ["O", "18f", 0.0266, 0.4532, 0.2504]], "relaxed_in": "r²SCAN", "starting_structure": "a calculated one from the Materials Project"}, "ground_state": {"method": "r²SCAN", "program": "our DFT code", "energy_above_hull_meV_per_atom": 24, "magnetic_order_without_4f_moments": "none"}, "notes_on_the_results": {"notes": ["The remaining notes are on the crystal's structure and ground state.", "Another structure of this formula, one from the Materials Project in space group C2/c, lies 7 meV per atom below the crystal.", "The ground state's band edges weren't searched for again with spin–orbit coupling, so its gap with that may be too wide."]}, "run_times": {"this_property": ["Our DFT code, HSE06 single point (10 atoms, 16 k-points): 12 s on 16 vCPUs (AMD EPYC).", "Our DFT code, HSE06 DFPT permittivity and Born charges with their ground state (10 atoms, 16 k-points, 32-point k-mesh for the field's response in a reduced basis, 384-point k-mesh for the sum of the electric susceptibility, 2×2×2 k-mesh for the exact exchange in that response): 8.1 min on 32 vCPUs (AMD EPYC).", "Together these used 4.4 vCPU-hours."]}}